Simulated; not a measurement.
{"formula": "TiV", "space_group": "Pm", "property": "electric field gradients and quadrupole couplings", "method": {"name": "r²SCAN", "program": "dft", "known_error": "In our tests on 74 crystals, none a known magnet or with a U, 83 quadrupole couplings lay typically 10% from the measured ones, but small ones can be far off, and in four salts with nearly degenerate d orbitals Fe's Mössbauer splittings were mostly 1.6 to 3 times too large."}, "notes": ["The gradients are for atoms at rest. Vzz is the tensor's principal value of largest size. A coupling is the size of eQVzz/h, for the isotope's tabulated quadrupole moment Q (Stone, IAEA, INDC(NDS)-0833, 2021). A site's number counts its element's sites in the structure's order.", "The gradients are those of the magnetic state, whose order, uneven filling of the orbitals or slight distortion can give a site a gradient or an asymmetry that the structure's symmetry forbids. Where it makes a site's atoms differ, the largest is given. An NQR line leaves out the hyperfine field of that order, which would split it.", "The remaining notes are on the crystal's structure and ground state.", "A non-collinear magnetic order, of which none was calculated, may be lower.", "r²SCAN can give a metal moments that are too large, or that the real one lacks, and can choose the wrong order.", "r²SCAN's large moments on V made several metals' volumes over 5% too large in our tests."], "caution": "Some of these results are doubtful; see the notes after them.", "structure": {"cell": {"a": 5.261, "b": 4.494, "c": 6.879, "beta": 101.66}, "sites": [["Ti", "1a", 0, 0, 0], ["Ti", "1a", 0.1856, 0, 0.42], ["Ti", "1a", 0.5732, 0, 0.1915], ["Ti", "1b", 0.6761, 0.5, 0.9022], ["Ti", "1b", 0.8663, 0.5, 0.3294], ["V", "1a", 0.3814, 0, 0.8015], ["V", "1a", 0.7805, 0, 0.6094], ["V", "1b", 0.0875, 0.5, 0.7145], ["V", "1b", 0.2769, 0.5, 0.1085], ["V", "1b", 0.4684, 0.5, 0.5137]], "relaxed_in": "r²SCAN", "starting_structure": "a calculated one from the Open Quantum Materials Database"}, "values": {"sites": {"Ti1": {"Vzz_1e21_V_per_m2": -0.55, "asymmetry": 0.1, "isotope": "49Ti", "quadrupole_coupling_size_MHz": 3.28, "highest_NQR_line_MHz": 0.703}, "Ti2": {"Vzz_1e21_V_per_m2": -1.08, "asymmetry": 0.53, "isotope": "49Ti", "quadrupole_coupling_size_MHz": 6.46, "highest_NQR_line_MHz": 1.35}, "Ti3": {"Vzz_1e21_V_per_m2": -0.25, "asymmetry": 0.36, "isotope": "49Ti", "quadrupole_coupling_size_MHz": 1.47, "highest_NQR_line_MHz": 0.312}, "Ti4": {"Vzz_1e21_V_per_m2": 0.84, "asymmetry": 0.87, "isotope": "49Ti", "quadrupole_coupling_size_MHz": 5.01, "highest_NQR_line_MHz": 0.985}, "Ti5": {"Vzz_1e21_V_per_m2": -1.41, "asymmetry": 0.1, "isotope": "49Ti", "quadrupole_coupling_size_MHz": 8.42, "highest_NQR_line_MHz": 1.8}, "V1": {"Vzz_1e21_V_per_m2": -1.22, "asymmetry": 0.37, "Vzz_axis": "along b", "isotope": "51V", "quadrupole_coupling_size_MHz": 1.54, "highest_NQR_line_MHz": 0.325}, "V2": {"Vzz_1e21_V_per_m2": 2.61, "asymmetry": 0.67, "Vzz_axis": "at 21° to its shortest bond (to V)", "isotope": "51V", "quadrupole_coupling_size_MHz": 3.29, "highest_NQR_line_MHz": 0.671}, "V3": {"Vzz_1e21_V_per_m2": 0.91, "asymmetry": 0.52, "Vzz_axis": "at 70° to its shortest bond (to V)", "isotope": "51V", "quadrupole_coupling_size_MHz": 1.14, "highest_NQR_line_MHz": 0.238}, "V4": {"Vzz_1e21_V_per_m2": -1.82, "asymmetry": 0.18, "Vzz_axis": "towards a neighbouring V", "isotope": "51V", "quadrupole_coupling_size_MHz": 2.29, "highest_NQR_line_MHz": 0.49}, "V5": {"Vzz_1e21_V_per_m2": -0.58, "asymmetry": 0.89, "Vzz_axis": "along b", "isotope": "51V", "quadrupole_coupling_size_MHz": 0.727, "highest_NQR_line_MHz": 0.143}}}, "ground_state": {"method": "r²SCAN", "program": "dft", "energy_above_hull_meV_per_atom": 34, "magnetic_order": "antiferromagnetic"}, "notes_on_the_results": {"notes": ["By Löwdin's projections, V1's d orbitals hold 3.93 electrons, and dxy + dx²−y² − (dxz + dyz)/2 − dz² is +0.05, with z along the axis of Vzz; V2's d orbitals hold 3.93 electrons, and dxy + dx²−y² − (dxz + dyz)/2 − dz² is +0.06, with z along the axis of Vzz; V4's d orbitals hold 3.94 electrons, and dxy + dx²−y² − (dxz + dyz)/2 − dz² is −0.02, with z along the axis of Vzz. These counts move charge from anions to cations, so they compare only between sites with like neighbours, and to about 0.03 electron. A positive imbalance makes Vzz more positive, but uneven p orbitals, which aren't counted, often outweigh it.", "At Ti1, Ti2, Ti3, Ti4 and Ti5, a coarser mesh of k-points may change the gradient by up to a quarter, or by 0.04 × 10²¹ V/m² where it is small.", "Where the asymmetry is near 1, Vzz's sign and axis say little."]}, "run_times": {"this_property": ["r²SCAN single point with electric field gradients, 2 runs (20 atoms, spin-polarised): 77 s (280 k-points) and 2.3 min (576 k-points) on 16 vCPUs (AMD EPYC).", "r²SCAN single point (20 atoms, 280 k-points, spin-polarised): 91 s on 16 vCPUs (AMD EPYC).", "Together these used 82 vCPU-minutes."]}}